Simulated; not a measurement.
{"series": "Fe on C's site in different crystals, at a charge of +2, as a scatterer of heat", "what_changes": "the host, in order of its own conductivity", "about": "These values are gathered from the members' own records, and the series may have further members that aren't given here. A pair of members is compared in the methods that have both. The methods disagree on it if two put it in opposite orders, each by more than any stated margin, and it's otherwise too close to tell if one is within that margin. Signs are counted likewise. A percentage is null where the mean size is within the margin. Agreement between methods doesn't show that they're right.", "quantities": [{"quantity": "the thermal resistivity that 1e20 defects per cm³ add at 300 K, in m K/kW", "methods_and_checks": ["Each value is from VASP's force constants in that method, our T-matrix for one defect, and phono3py's Boltzmann equation, with our own sum over the three lowest branches. HSE06 and PBEsol take part of their force constants from r²SCAN, so the three aren't independent. Scattering by free carriers is left out, and for dopants that give them the measured added resistivity is typically four times r²SCAN's. For other impurities r²SCAN's is typically off by a factor of 1.6, either way. Both missed our pass mark of 1.5. Defects nearly always lower the conductivity, so the tally of signs says little here."], "members": [{"member": "4H-SiC", "note": "It's at 2a (0, 0, 0.1874). In r²SCAN the guest has moved 1.0 Å off the site of the C that it replaces, so it isn't a plain substitution.", "r²SCAN": 4.39, "HSE06": 4.32}, {"member": "3C-SiC", "note": "It's rough in PBEsol, for a reason that its own record gives. In r²SCAN the guest has moved 1.0 Å off the site of the C that it replaces, so it isn't a plain substitution, and is more like an interstitial beside a vacancy.", "r²SCAN": 3.76, "HSE06": 3.72, "PBEsol": 5.39}], "agreement": {"all methods": {"on_each_member's_sign": {"agree": 2, "disagree": 0}, "on_each_pair's_order": {"agree": 1, "disagree": 0}}, "HSE06 against r²SCAN": {"on_each_member's_sign": {"agree": 2, "disagree": 0}, "on_each_pair's_order": {"agree": 1, "disagree": 0}, "mean_difference": -0.055, "mean_absolute_difference_as_percent_of_the_mean_size": 1.3, "mean_absolute_difference_in_changes_between_members_as_percent_of_their_mean_size": 4.8}}}, {"quantity": "the fall in the conductivity, as a mean over directions, at 300 K with 1e20 defects per cm³, in per cent", "methods_and_checks": ["Each value is from VASP's force constants in that method, our T-matrix for one defect, and phono3py's Boltzmann equation, with our own sum over the three lowest branches. HSE06 and PBEsol take part of their force constants from r²SCAN, so the three aren't independent. Scattering by free carriers is left out, and for dopants that give them the measured added resistivity is typically four times r²SCAN's. For other impurities r²SCAN's is typically off by a factor of 1.6, either way. Both missed our pass mark of 1.5. Defects nearly always lower the conductivity, so the tally of signs says little here."], "members": [{"member": "4H-SiC", "note": "It's at 2a (0, 0, 0.1874). In r²SCAN the guest has moved 1.0 Å off the site of the C that it replaces, so it isn't a plain substitution.", "r²SCAN": 64.4, "HSE06": 66.2}, {"member": "3C-SiC", "note": "It's rough in PBEsol, for a reason that its own record gives. In r²SCAN the guest has moved 1.0 Å off the site of the C that it replaces, so it isn't a plain substitution, and is more like an interstitial beside a vacancy.", "r²SCAN": 64.2, "HSE06": 65.8, "PBEsol": 71.4}], "agreement": {"margin": 1.0, "all methods": {"on_each_member's_sign": {"agree": 2, "disagree": 0}, "on_each_pair's_order": {"agree": 0, "disagree": 0, "too_close_to_tell": 1}}, "HSE06 against r²SCAN": {"on_each_member's_sign": {"agree": 2, "disagree": 0}, "on_each_pair's_order": {"agree": 0, "disagree": 0, "too_close_to_tell": 1}, "mean_difference": 1.7, "mean_absolute_difference_as_percent_of_the_mean_size": 2.6, "mean_absolute_difference_in_changes_between_members_as_percent_of_their_mean_size": null}}}, {"quantity": "the guest's mean stiffness against being moved alone, as a change in per cent from that of the atom that it replaces", "methods_and_checks": ["Each value is from VASP's force constants in that method, our T-matrix for one defect, and phono3py's Boltzmann equation, with our own sum over the three lowest branches. HSE06 and PBEsol take part of their force constants from r²SCAN, so the three aren't independent. Scattering by free carriers is left out, and for dopants that give them the measured added resistivity is typically four times r²SCAN's. For other impurities r²SCAN's is typically off by a factor of 1.6, either way. Both missed our pass mark of 1.5."], "members": [{"member": "4H-SiC", "note": "It's at 2a (0, 0, 0.1874). In r²SCAN the guest has moved 1.0 Å off the site of the C that it replaces, so it isn't a plain substitution.", "r²SCAN": -38.0, "HSE06": -42.0}, {"member": "3C-SiC", "note": "It's rough in PBEsol, for a reason that its own record gives. In r²SCAN the guest has moved 1.0 Å off the site of the C that it replaces, so it isn't a plain substitution, and is more like an interstitial beside a vacancy.", "r²SCAN": -36.0, "HSE06": -41.0, "PBEsol": -19.0}], "agreement": {"margin": 2.0, "all methods": {"on_each_member's_sign": {"agree": 2, "disagree": 0}, "on_each_pair's_order": {"agree": 0, "disagree": 0, "too_close_to_tell": 1}}, "HSE06 against r²SCAN": {"on_each_member's_sign": {"agree": 2, "disagree": 0}, "on_each_pair's_order": {"agree": 0, "disagree": 0, "too_close_to_tell": 1}, "mean_difference": -4.5, "mean_absolute_difference_as_percent_of_the_mean_size": 12.2, "mean_absolute_difference_in_changes_between_members_as_percent_of_their_mean_size": null}}}]}